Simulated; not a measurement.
{"formula": "SO3", "space_group": "P2_1/c", "property": "phonon spectrum", "method": {"name": "harmonic phonons by finite displacements in r²SCAN+rVV10", "program": "The DFT code for the forces and phonopy 4.13 for the interpolation, with our own scripts for the force constants and sums", "known_error": "In our tests of r²SCAN on insulators without moments, the highest optical frequency at Γ, without any longitudinal shift, was typically 1.3% from the measured one (91 crystals) and the entropy at 298 K 1.2% (62), with nine in ten within about 6 and 4%, but one soft polar mode was 30% too low."}, "notes": ["The force constants are from frozen waves at 8 distinct wavevectors, on a superlattice that is at least 8 Å across.", "The LO–TO splitting is from Born charges and ε∞ found by perturbation theory with r²SCAN.", "The optical frequencies at Γ are without the shift of the longitudinal modes.", "The sums over the modes are given whether or not the crystal survives to each temperature, and leave out anharmonicity and thermal expansion.", "An instability between the calculated wavevectors could be missed, as could a weak one to a uniform strain.", "The Debye temperature is that of a Debye spectrum with the same mean frequency, and can lie far from the usual one, which rests on the sound waves.", "The dispersion's lines are in the reciprocal axes of the conventional cell, and run from Γ up to the wave that doubles the primitive cell. A point with * is interpolated, which is least sure for the lowest branches, and can make a real mode imaginary. At ζ = 0 the longitudinal modes have their shift for that direction. On a superlattice under 10 Å across, a low mode with * can be off by half or more, as one was in our test of HfVGe. Here the interpolation may well make the lowest modes too soft.", "Wavevectors q are in the reciprocal axes of the conventional cell.", "The remaining notes are on the crystal's structure and ground state.", "The gap in r²SCAN+rVV10 is typically 20 to 30% too narrow, by our tests."], "caution": "Some of these results are doubtful; see the notes after them.", "structure": {"cell": {"a": 6.062, "b": 4.03, "c": 8.85, "beta": 109.95}, "sites": [["S", "4e", 0.1807, 0.024, 0.295], ["O", "4e", 0.0029, 0.2268, 0.6645], ["O", "4e", 0.2868, 0.1961, 0.4403], ["O", "4e", 0.2977, 0.6472, 0.7059]], "relaxed_in": "r²SCAN+rVV10", "starting_structure": "a measured one from the Crystallography Open Database"}, "values": {"has_imaginary_modes": false, "highest_frequency_cm-1": 1532, "optical_frequencies_at_gamma_cm-1": [52, 60, 81, 82, 82, 141, 159, 198, 204, 232, 237, 258, 259, 320, 321, 322, 324, 328, 335, 442, 442, 458, 463, 539, 542, 576, 577, 585, 588, 633, 643, 671, 671, 782, 784, 791, 805, 1211, 1212, 1258, 1260, 1484, 1494, 1496, 1523], "highest_longitudinal_frequency_at_gamma_cm-1": 1532, "frequencies_at_zone_boundary_cm-1": {"q = (0, 0, 1/2)": [28, 28, 44, 44, 58, 58, 84, 84, 149, 149, 202, 202, 235, 235, 259, 259, 321, 321, 322, 322, 333, 333, 442, 442, 461, 461, 542, 542, 577, 577, 587, 587, 638, 638, 671, 671, 786, 786, 810, 810, 1214, 1214, 1259, 1259, 1490, 1490, 1525, 1525], "q = (1/2, 0, 0)": [33, 47, 52, 59, 60, 71, 84, 85, 138, 167, 195, 205, 232, 245, 254, 255, 316, 320, 322, 323, 326, 332, 441, 444, 459, 466, 542, 560, 577, 578, 585, 586, 634, 646, 671, 671, 785, 789, 802, 855, 1212, 1256, 1259, 1261, 1476, 1496, 1502, 1523], "q = (1/2, 0, 1/2)": [44, 44, 64, 64, 67, 67, 75, 75, 153, 153, 202, 202, 238, 238, 255, 255, 318, 318, 322, 322, 329, 329, 442, 442, 463, 463, 552, 552, 577, 577, 586, 586, 638, 638, 671, 671, 794, 794, 824, 824, 1231, 1231, 1259, 1259, 1489, 1489, 1515, 1515], "q = (0, 1/2, 0)": [62, 62, 78, 78, 95, 95, 112, 112, 180, 180, 193, 193, 274, 274, 279, 279, 334, 334, 338, 338, 374, 374, 378, 378, 499, 499, 517, 517, 611, 611, 614, 614, 711, 711, 717, 717, 746, 746, 772, 772, 1232, 1232, 1232, 1232, 1503, 1503, 1505, 1505], "q = (1/2, 1/2, 0)": [63, 63, 69, 69, 91, 91, 110, 110, 174, 174, 188, 188, 276, 276, 282, 282, 335, 335, 338, 338, 376, 376, 379, 379, 498, 498, 506, 506, 614, 614, 616, 616, 710, 710, 716, 716, 749, 749, 754, 754, 1228, 1228, 1238, 1238, 1502, 1502, 1505, 1505], "q = (1/2, 1/2, 1/2)": [64, 64, 69, 69, 90, 90, 111, 111, 174, 174, 187, 187, 277, 277, 280, 280, 336, 336, 337, 337, 376, 376, 378, 378, 496, 496, 509, 509, 615, 615, 615, 615, 712, 712, 715, 715, 746, 746, 756, 756, 1230, 1230, 1235, 1235, 1503, 1503, 1504, 1504], "q = (0, 1/2, 1/2)": [67, 67, 71, 71, 95, 95, 114, 114, 181, 181, 192, 192, 275, 275, 278, 278, 335, 335, 336, 336, 374, 374, 378, 378, 502, 502, 514, 514, 612, 612, 613, 613, 714, 714, 716, 716, 751, 751, 763, 763, 1230, 1230, 1234, 1234, 1503, 1503, 1505, 1505]}, "dispersion_cm-1": {"(ζ, 0, 0)": {"ζ = 0": [0, 0, 0, 52, 60, 81, 82, 82, 141, 159, 198, 204, 232, 237, 258, 259, 320, 321, 322, 324, 328, 335, 442, 442, 463, 464, 542, 562, 576, 577, 585, 588, 633, 643, 671, 671, 782, 784, 805, 855, 1212, 1257, 1258, 1260, 1484, 1494, 1496, 1523], "ζ = 1/4*": [25, 30, 41, 59, 62, 69, 78, 87, 147, 154, 201, 203, 235, 238, 256, 257, 320, 320, 322, 322, 327, 333, 441, 442, 461, 465, 542, 561, 577, 577, 585, 587, 634, 645, 671, 671, 784, 790, 800, 855, 1212, 1256, 1259, 1261, 1479, 1496, 1499, 1524], "ζ = 1/2": [33, 47, 52, 59, 60, 71, 84, 85, 138, 167, 195, 205, 232, 245, 254, 255, 316, 320, 322, 323, 326, 332, 441, 444, 459, 466, 542, 560, 577, 578, 585, 586, 634, 646, 671, 671, 785, 789, 802, 855, 1212, 1256, 1259, 1261, 1476, 1496, 1502, 1523]}, "(0, ζ, 0)": {"ζ = 0": [0, 0, 0, 52, 60, 81, 82, 82, 141, 159, 198, 204, 232, 237, 258, 259, 320, 321, 324, 328, 335, 405, 442, 458, 463, 539, 542, 570, 576, 577, 585, 588, 633, 643, 671, 781, 782, 784, 791, 805, 1211, 1212, 1258, 1260, 1484, 1494, 1509, 1523], "ζ = 1/4*": [28, 50, 54, 79, 81, 91, 98, 121, 154, 173, 195, 202, 241, 250, 261, 266, 313, 315, 334, 341, 379, 392, 435, 439, 480, 503, 510, 548, 591, 593, 611, 613, 636, 667, 702, 765, 768, 778, 778, 785, 1218, 1218, 1249, 1251, 1491, 1498, 1507, 1515], "ζ = 1/2": [62, 62, 78, 78, 95, 95, 112, 112, 180, 180, 193, 193, 274, 274, 279, 279, 334, 334, 338, 338, 374, 374, 378, 378, 499, 499, 517, 517, 611, 611, 614, 614, 711, 711, 717, 717, 746, 746, 772, 772, 1232, 1232, 1232, 1232, 1503, 1503, 1505, 1505]}, "(0, 0, ζ)": {"ζ = 0": [0, 0, 0, 52, 60, 81, 82, 82, 143, 159, 198, 204, 232, 237, 258, 259, 320, 321, 322, 324, 328, 336, 442, 442, 460, 463, 542, 542, 576, 577, 585, 588, 633, 643, 671, 671, 784, 787, 805, 815, 1212, 1216, 1258, 1260, 1484, 1496, 1523, 1527], "ζ = 1/4*": [15, 18, 30, 49, 54, 76, 82, 83, 144, 155, 200, 204, 233, 237, 259, 259, 320, 321, 322, 323, 329, 335, 442, 442, 460, 462, 542, 542, 577, 577, 586, 588, 635, 642, 671, 671, 785, 787, 806, 813, 1213, 1215, 1259, 1260, 1486, 1494, 1524, 1527], "ζ = 1/2": [28, 28, 44, 44, 58, 58, 84, 84, 149, 149, 202, 202, 235, 235, 259, 259, 321, 321, 322, 322, 333, 333, 442, 442, 461, 461, 542, 542, 577, 577, 587, 587, 638, 638, 671, 671, 786, 786, 810, 810, 1214, 1214, 1259, 1259, 1490, 1490, 1525, 1525]}}, "density_of_states": {"bin_width_cm-1": 100, "percent_of_modes": [14, 9, 10, 14, 7, 9, 10, 10, 1, 0, 0, 0, 8, 0, 3, 5]}, "mean_frequency_cm-1": 551, "mean_frequency_by_element_cm-1": {"S": 638, "O": 523}, "debye_temperature_of_the_mean_frequency_K": 1058, "widest_gap_cm-1": 355, "branch_groups": [{"branches": 8, "range_cm-1": [0, 127], "kinetic_energy_percent": {"O": 68, "S": 32}}, {"branches": 4, "range_cm-1": [138, 205], "kinetic_energy_percent": {"O": 92}}, {"branches": 4, "range_cm-1": [229, 282], "kinetic_energy_percent": {"O": 92}}, {"branches": 24, "range_cm-1": [311, 855], "kinetic_energy_percent": {"O": 75, "S": 25}}, {"branches": 4, "range_cm-1": [1210, 1261], "kinetic_energy_percent": {"O": 77, "S": 23}}, {"branches": 4, "range_cm-1": [1476, 1532], "kinetic_energy_percent": {"O": 53, "S": 47}}], "zero_point_energy_meV_per_atom": 102.6, "vibrational_free_energy_meV_per_atom": {"50 K": 102, "100 K": 100, "200 K": 91, "298 K": 77, "600 K": 2, "1000 K": -147}, "vibrational_entropy_J_per_K_mol_atoms": {"50 K": 2.2, "100 K": 5.5, "200 K": 11.7, "298 K": 17.1, "600 K": 29.9, "1000 K": 41.1}, "isochoric_heat_capacity_J_per_K_mol_atoms": {"50 K": 3.3, "100 K": 6.5, "200 K": 11.8, "298 K": 15.4, "600 K": 20.8, "1000 K": 23.1}, "isochoric_specific_heat_at_298_K_J_per_g_K": 0.769, "mean_on_site_force_constant_N_per_m": {"S": 1218, "O": 411}, "rms_displacement_along_one_axis_at_298_K_Å": null, "rms_displacement_along_one_axis_at_0_K_Å": null, "rms_displacement_by_axis_at_298_K_Å": null}, "measured": ["Measured: standard entropy 70.7 J/(mol K), or 17.7 J/(K·mol of atoms) (β, 298 K).", "Measured: standard entropy 17.7 J/(K·mol of atoms) (β, 298 K)."], "ground_state": {"method": "r²SCAN+rVV10", "program": "dft", "energy_above_hull_meV_per_atom": 0, "magnetic_order": "none"}, "notes_on_the_results": {"notes": ["No mode is imaginary at the wavevectors that were calculated. Between them the interpolation dips to 12i cm⁻¹ in a few modes, which is probably its own error. Calculated directly at q = (0, 1/8, 0), where it gave 12i, the lowest mode is 18 cm⁻¹.", "The zone's boundary is listed only where a wave doubles the cell. The softest mode there has 60% of its kinetic energy on O and 40% on S.", "The displacements are unsettled and may be far off, and the sums at 50 to 200 K are less sure than the rest, since they rest on the longest waves, which the interpolation makes too soft.", "The groups of branches leave out the narrower gaps.", "The remaining notes are on the crystal's structure and ground state.", "Its volume ends 8% smaller than in the measured structure from which it began. The calculation leaves out thermal and zero-point expansion."]}, "run_times": {"this_property": ["r²SCAN+rVV10 single point, 2 runs (16 atoms): 30 s (64 k-points) and 30 s (80 k-points) on 4 vCPUs (AMD EPYC).", "r²SCAN+rVV10 single point, 121 runs: from 21 s (16 atoms, 64 k-points) to 7.5 min (128 atoms, 10 k-points) on 16 vCPUs, summing to 3.2 h.", "r²SCAN DFPT permittivity and Born charges with their ground state (16 atoms, 50 k-points): 77 s on 16 vCPUs (AMD EPYC).", "phonopy, phonon spectrum and thermal properties from given force constants (16 atoms): 5 s on 4 vCPUs (AMD EPYC).", "phonopy, phonon density of states from given force constants (16 atoms): 3 s on 4 vCPUs (AMD EPYC).", "phonopy, phonon dispersion from given force constants (16 atoms): 2 s on 4 vCPUs (AMD EPYC).", "Together these used 52 vCPU-hours."]}}